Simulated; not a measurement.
{"formula": "C2HCl5", "space_group": "P2_1/c", "property": "spin–orbit splittings at the band edges", "method": {"name": "r²SCAN with spin–orbit coupling", "program": "dft", "known_error": "In our tests on 11 semiconductors with no atom heavier than tellurium, r²SCAN's split-off energies were typically 5% under the measured ones (in Carrier and Wei, arXiv:cond-mat/0403409), while its gaps are usually too narrow, and its spin splittings have had only one test against measurement (Sakano et al., arXiv:1205.3005)."}, "notes": ["The bands, and so the gap, were made self-consistent with spin–orbit coupling, with no atom moved.", "The crystal has an inversion, which with time reversal keeps every level twofold, so no band's spins are split.", "The remaining notes are on the crystal's structure and ground state.", "In a crystal of molecules, the gap in r²SCAN+rVV10 was typically 35 to 45% narrower than by G₀W₀ in our tests."], "structure": {"cell": {"a": 6.425, "b": 11.295, "c": 9.338, "beta": 108.82}, "sites": [["C", "4e", 0.1252, 0.1548, 0.2667], ["C", "4e", 0.3354, 0.165, 0.2209], ["H", "4e", 0.1478, 0.2076, 0.3683], ["Cl", "4e", 0.0771, 0.0065, 0.3085], ["Cl", "4e", 0.1055, 0.7114, 0.3779], ["Cl", "4e", 0.3087, 0.0856, 0.0528], ["Cl", "4e", 0.3838, 0.1824, 0.6961], ["Cl", "4e", 0.4392, 0.6084, 0.1291]], "relaxed_in": "r²SCAN+rVV10", "starting_structure": "a measured one from the Crystallography Open Database"}, "values": {"r²SCAN_gap_without_the_coupling_eV": 5.01, "r²SCAN_gap_with_the_coupling_eV": 5.0, "valence_top_at": "Γ", "conduction_bottom_at": "Γ", "valence_spin_splitting_meV": 0, "valence_spin_splitting_coefficient_α_eV_Å": 0, "conduction_spin_splitting_meV": 0, "conduction_spin_splitting_coefficient_α_eV_Å": 0}, "ground_state": {"method": "r²SCAN+rVV10", "program": "dft", "energy_above_hull_meV_per_atom": 42, "magnetic_order": "none"}, "notes_on_the_results": {"notes": ["Without the coupling, neither edge is a threefold level that lies clear of the other bands, so no split-off energy is given."]}, "run_times": {"this_property": ["r²SCAN single point, 2 runs (32 atoms): 21 s (20 k-points) and 38 s (60 k-points) on 4 vCPUs (Intel Xeon 6975P-C).", "r²SCAN single point with band energies, 2 runs (32 atoms, 20 k-points): 15 s (bands at 5 k-points) and 23 s (bands at 68 k-points) on 16 vCPUs (Intel Xeon).", "r²SCAN+SOC single point with band energies (32 atoms, 20 k-points, with a search for the band edges over many further k-points): 38 s on 16 vCPUs (Intel Xeon).", "Together these used 24 vCPU-minutes."]}}